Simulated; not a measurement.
{"formula": "La2Ti2O7", "space_group": "Cmc2_1", "property": "refractive index and optical absorption", "method": {"name": "r²SCAN by independent particles, moved to HSE06's gap, without excitons, local fields, phonons or spin–orbit coupling", "program": "dft", "known_error": "In our tests on 54 crystals with direct gaps over 1.2 eV, it missed the refractive index measured below the gap by 3% on average, while Abbe numbers were about a quarter too high, and absorption near the edge was often only half the measured."}, "notes": ["r²SCAN misplaces the f levels of La, so the transitions from or to them are unreliable.", "The onsets share the error of HSE06's gap. In our tests on 35 oxides of early transition metals to which it gave over 4 eV, HSE06's gap was always wider than the measured one, mostly an edge of absorption, by 1.0 eV on average.", "Coordinates of k are in the reciprocal axes of the conventional cell.", "The remaining notes are on the crystal's structure and ground state.", "A real form can lie above another if it is made at high pressure or temperature. DFT can also misrank two forms, as r²SCAN puts rutile above anatase, and hcp Co above bcc.", "In a wide-gap oxide of Ti, V, Nb, Ta, Mo or W, the gap in r²SCAN is typically 0 to 15% below the measured edge of absorption, by our tests."], "caution": "The crystal's structure or ground state is in some doubt; see the notes after the results.", "structure": {"cell": {"a": 3.907, "b": 25.594, "c": 5.584}, "sites": [["La", "4a", 0, 0.0524, 0], ["La", "4a", 0, 0.2021, 0.4176], ["Ti", "4a", 0, 0.337, 0.4587], ["Ti", "4a", 0, 0.4391, 0.9979], ["O", "4a", 0, 0.0497, 0.5283], ["O", "4a", 0, 0.1535, 1.0007], ["O", "4a", 0, 0.2805, 0.6738], ["O", "4a", 0, 0.2977, 0.194], ["O", "4a", 0, 0.3829, 0.8102], ["O", "4a", 0, 0.4077, 0.3177], ["O", "4a", 0, 0.4889, 0.7384]], "relaxed_in": "r²SCAN", "starting_structure": "a calculated one from the Materials Project"}, "values": {"refractive_index_at_long_wavelengths": 2.18, "electronic_permittivity": 4.73, "refractive_index_at_589_nm": 2.23, "refractive_index_at_589_nm_by_polarisation": {"along a": 2.25, "along b": 2.21, "along c": 2.24}, "birefringence_at_long_wavelengths": 0.03, "birefringence_at_589_nm": 0.033, "abbe_number": 28, "onset_of_direct_absorption_at_1_per_μm_eV": 4.64, "onset_above_band_gap_eV": 0.19, "onset_of_direct_absorption_at_10_per_μm_eV": 5.16, "direct_absorption_at_589_nm_per_μm": 0, "efficiency_of_an_ideal_solar_cell_0.5_μm_thick_by_direct_absorption_percent": 0.0}, "ground_state": {"method": "r²SCAN", "program": "dft", "energy_above_hull_meV_per_atom": 6, "magnetic_order": "none"}, "notes_on_the_results": {"notes": ["Every transition is moved up by 1.18 eV, which makes the least direct gap 4.62 eV, as in HSE06. The band gap in HSE06 is 4.45 eV, and without phonons nothing is absorbed between the two.", "The transition across r²SCAN's least direct gap, at a point near k = (0, 0.33, 0), is weak: its Kane energy 2|p|²/m is 0.17 eV, as a mean over polarisations (0.51 along a, 0.00 along b and 0.00 along c). The first transition at that point whose mean Kane energy is 1 eV or more lies 0.74 eV higher.", "Some polarisation reaches 1 per μm at 4.62 eV, and at 4.76 eV all of them do, a spread of 0.14 eV. By axis, it is first reached at 4.62 eV along a, 4.76 eV along b and 4.64 eV along c.", "Up to 12 eV, the mean ε₂, smoothed, has peaks of 6.4 at 6.2 eV and 5.6 at 8.7 eV.", "The remaining notes are on the crystal's structure and ground state.", "The crystal lies 6 meV per atom above another structure of this formula, a measured one (COD 1001022) in space group P2_1."]}, "run_times": {"this_property": ["HSE06 single point with band energies (22 atoms, 36 k-points, bands at 2 k-points): 2.2 min on 16 vCPUs (AMD EPYC).", "r²SCAN single point with independent-particle optics, 2 runs (22 atoms, 80 k-points): 44 s (1 k-point for the optics, 102 empty bands) and 7.8 min (130 empty bands) on 4 vCPUs (AMD EPYC).", "Together these used 70 vCPU-minutes."]}}